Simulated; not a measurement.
{"fragment": "ZrCl4", "formula": "ZrCl4", "face": "ZrSi₂(021)", "about": "Part of a network of reactions for the thermal atomic layer deposition of ZrSi2 on itself. The slab was cut from the crystal at rev-vdW-DF2's lattice (a = 3.698, b = 14.789, c = 3.674 Å), and is 8.9 Å thick, with its lowest 56% of atoms held and Si outermost. In rev-vdW-DF2 it had the lowest surface energy, by only 2.8%, of 36 endings of 9 low-index faces that aren't polar, each in its smallest cell, at chemical potentials midway between those of the film's equilibria with its two neighbouring solids. In rev-vdW-DF2's tests of this slab with Cl, CO and an adatom, a finer k-mesh than the energies' moved an energy of adsorption by up to 0.02 eV (1.3%), a wider cell (where the site was the same) by 0.03 eV (2.3%), and more held layers by 0.10 eV (7.1%), where the percentages are of those energies' mean size. By rev-vdW-DF2's static energies this ending would take up more Si even at the film's Si-poor limit, so a lone fragment here binds to a face that would probably be partly covered.", "method": "Plane-wave PAW DFT. rev-vdW-DF2 made the structures and vibrations, from starts that learned potentials proposed, and r²SCAN+rVV10, optB88-vdW and RPBE are single points on those structures. optB88-vdW is close kin to rev-vdW-DF2, so their agreement shows little, and RPBE has no dispersion, so it binds large fragments too weakly. A star marks what is adsorbed. Each fragment is alone in its cell on a clean face, where a film that grows is crowded and rough. Energies are electronic, with no zero-point energy unless they say so. The slab is Zr18Si36, with its lowest 30 atoms held, in a cell of 0.92 nm² by 25 Å, with a dipole correction. Its k-mesh is 2×2 shifted for structures and 3×3 for energies, which are extrapolated from a Gaussian smearing of 0.2 eV. Each energy had a search for lower electronic states. rev-vdW-DF2's also tested for a magnet, and the other methods have spin only where it found one. Free molecules and solids were relaxed in rev-vdW-DF2 too, in cells and meshes of their own, and each method has one cutoff for them and the slab. Atoms count as bonded within 1.22 times the sum of their covalent radii plus 0.1 Å, and hollows of different stacking aren't told apart. Wavenumbers are with the slab held still, so by the reduced mass the stretch of a bond to one of its atoms is too low, by up to about half where that atom is much the lighter.", "search": "The learned potential PET-MAD relaxed 112 starts, which were made by bringing the free molecule down onto the face, and as that could put its centre on the slab, 72 more that were docked. It then tried 96 changes to the lowest. Another learned potential relaxed 144 more starts. DFT relaxed 5 of the proposed structures.", "known_errors": ["Against 9 binding energies of H, O and small molecules on Ru, Rh and Ir, derived from measurements, the mean absolute error was 0.33 eV (29% of the mean size) in rev-vdW-DF2, 0.49 (43%) in r²SCAN+rVV10, 0.33 (29%) in optB88-vdW and 0.29 (25%) in RPBE. In rev-vdW-DF2, all of them were too strong. RPBE's error is mostly that of NH₃ and two alkanes, which it binds too weakly or not at all. In rev-vdW-DF2, 7 differences between them of over 0.2 eV (0.61 on average) were 25% off, and 100% had the right sign. So rev-vdW-DF2 missed our pass mark (0.2 eV and 25%, with differences under 50% off and 85% right in sign). Trends between faces are barely tested. No measured case had a halogen, a precursor or a large ligand, or was on Mo or a compound.", "In all 26 whole reactions that were checked against tabulated enthalpies (of metal halides, carbonyls and RuO₄), all four methods put the way from the gaseous precursor to the film too far uphill, by a mean 1.6 to 1.9 eV a molecule (47% to 57% of the mean size). Their spread doesn't show this error, and how it's shared among the steps is unknown.", "A random 75 early fragments were searched again, about three times as hard and from another seed. In rev-vdW-DF2 that found a state over 0.1 eV lower (3% of a mean formation energy) in 6 of them, by at most 0.8 eV. The larger ones among them had had about 50 to 65 starts on PET-MAD, where later ones have 112."], "first_starts_that_became_something_else_on_PET-MAD": {"ZrCl3* + Cl*": 3}, "adsorption_energy_eV": {"reaction": "ZrCl4(g) → ZrCl4*", "rev-vdW-DF2": -1.64, "r²SCAN+rVV10": -1.64, "optB88-vdW": -1.61, "RPBE": 0.02, "range": "1.66 eV, 135% of their mean size (0.03 eV without RPBE)", "signs": "too near zero to tell"}, "formation_energy_eV": {"reaction": "Zr(solid) + 4 HCl(g) → ZrCl4* + 2 H2(g)", "rev-vdW-DF2": -7.15, "r²SCAN+rVV10": -7.47, "optB88-vdW": -7.4, "RPBE": -5.48, "range": "1.99 eV, 29% of their mean size (0.32 eV without RPBE)", "signs": "agree"}, "desorption": {"about": "Whole, by detailed balance with an ideal gas, assuming that every collision sticks with no barrier, on 15 sites a nm². It may react sooner. The adsorbate's atoms vibrate harmonically on a rigid slab, with imaginary modes and those under 50 cm⁻¹ raised to that, which understates the entropy of what is loosely bound.", "°C": [200, 300, 400], "rev-vdW-DF2_zero_point_change_on_adsorbing_eV": 0.03, "free_energy_of_adsorption_at_10_Pa_eV": {"rev-vdW-DF2": [-0.26, 0.01, 0.28], "r²SCAN+rVV10": [-0.26, 0.01, 0.28], "optB88-vdW": [-0.23, 0.04, 0.31]}, "log10_rate_constant_per_s": {"rev-vdW-DF2": [0.9, 3.8, 5.8], "r²SCAN+rVV10": [1.0, 3.8, 5.8], "optB88-vdW": [1.2, 4.0, 6.0], "range": [0.3, 0.2, 0.2]}, "unbound_at_this_structure_or_too_weakly_bound_for_a_rate_in": ["RPBE"]}, "in_rev-vdW-DF2": {"bonded": "Zr to 3 Si and 3 Zr; Cl to 1 Zr (×3)", "bonds_to_the_slab_Å": {"Zr1–Si(s)": [2.8, 2.8, 3.32], "Zr1–Zr(s)": [3.64, 3.64, 3.77], "Cl2–Zr(s)": [2.8], "Cl3–Zr(s)": [2.66], "Cl5–Zr(s)": [2.66]}, "own_bonds_Å": {"Zr1–Cl2": 2.5, "Zr1–Cl3": 2.53, "Zr1–Cl4": 2.37, "Zr1–Cl5": 2.53}, "bader_charge_e": -0.54, "bader_charges_e": {"Zr1": 1.97, "Cl2": -0.64, "Cl3": -0.65, "Cl4": -0.56, "Cl5": -0.65}, "work_function_eV": {"clean": 4.95, "with_it": 5.84}, "d_band_centre_of_the_bonded_atoms_when_clean_eV": 1.3, "largest_move_of_a_slab_atom_Å": 0.18, "wavenumbers_cm-1": "52 70 83 90 102 105 111 135 200 200 213 249 263 290 360", "poses_and_their_eV_above_it_on_the_structures_mesh": [["Zr to 3 Si and 3 Zr; Cl to 1 Zr (×3)", 0.0], ["Zr to 2 Si and 2 Zr; Cl to 1 Zr (×2)", 0.22], ["Zr to 1 Si and 2 Zr; Cl to 1 Zr (×2); Cl to 1 Si and 1 Zr", 0.27], ["Zr to 2 Si and 2 Zr; Cl to 1 Zr (×2); Cl to 1 Si and 1 Zr", 0.47]], "structure_Å": "Zr1 0.00 0.00 1.44; Cl2 2.07 -1.39 1.56; Cl3 -2.48 -0.46 1.72; Cl4 0.14 -0.10 3.81; Cl5 -0.51 2.46 1.72; Si(s) -0.11 0.07 -1.88; Zr(s) 2.22 -1.49 -1.23; Zr(s) -2.75 -0.36 -0.93; Zr(s) -0.70 2.68 -0.93; Si(s) -0.48 -1.99 -0.48; Si(s) 1.66 1.19 -0.47"}, "run_times": ["a search for a fragment's poses with the learned potential PET-MAD (59 atoms): 1,028 s on 16 vCPUs (Intel Xeon).", "relaxations with a learned potential, and not DFT (59 atoms): 22 s on one shared H100.", "rev-vdW-DF2 relaxation of a slab, 6 runs (54 to 59 atoms): 18 to 107 s each on 16 vCPUs (AMD EPYC, Intel Xeon).", "rev-vdW-DF2 single point on a slab, with a search for lower electronic states, 3 runs (54 to 59 atoms): 11 to 139 s each on 16 vCPUs (AMD EPYC, Intel Xeon).", "r²SCAN+rVV10 single point on a slab, with a search for lower electronic states, 2 runs (54 to 59 atoms): 105 to 252 s each on 16 vCPUs (Intel Xeon).", "optB88-vdW single point on a slab, with a search for lower electronic states, 2 runs (54 to 59 atoms): 17 to 50 s each on 16 vCPUs (AMD EPYC, Intel Xeon).", "RPBE single point on a slab, with a search for lower electronic states, 2 runs (54 to 59 atoms): 16 s each on 16 vCPUs (AMD EPYC).", "rev-vdW-DF2 force constants of an adsorbate by finite differences in the DFT code (59 atoms): 159 s on 16 vCPUs (AMD EPYC)."]}